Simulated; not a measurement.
{"formula": "C15H12N4O4S", "space_group": "P-1", "property": "electric field gradients and quadrupole couplings", "method": {"name": "r²SCAN+rVV10", "program": "dft", "known_error": "In our tests on 74 crystals, 83 quadrupole couplings of various elements lay typically 10% from the measured ones, and within 25% four times in five, though small ones can be far off."}, "notes": ["The gradients are for atoms at rest. Vzz is the tensor's principal value of largest size. A coupling is the size of eQVzz/h, for the isotope's tabulated quadrupole moment Q (Stone, IAEA, INDC(NDS)-0833, 2021). A site's number counts its element's sites in the structure's order.", "Our tests had no ²H, and no ¹⁴N in a molecule. Where water or a CH₃, NH₃ or NH₄ group turns, a measured coupling is an average, and can be far smaller.", "The remaining notes are on the crystal's structure and ground state.", "In a crystal of molecules, the gap in r²SCAN+rVV10 was typically 35 to 45% narrower than by G₀W₀ in our tests."], "caution": "Some of these results are doubtful; see the notes after them.", "values": {"sites": {"C1": {"Vzz_1e21_V_per_m2": 2.47, "asymmetry": 0.16}, "C2": {"Vzz_1e21_V_per_m2": 2.68, "asymmetry": 0.74}, "C3": {"Vzz_1e21_V_per_m2": 3.68, "asymmetry": 0.02}, "C4": {"Vzz_1e21_V_per_m2": -1.33, "asymmetry": 0.8}, "C5": {"Vzz_1e21_V_per_m2": 2.47, "asymmetry": 0.1}, "C6": {"Vzz_1e21_V_per_m2": 2.9, "asymmetry": 0.09}, "C7": {"Vzz_1e21_V_per_m2": 2.93, "asymmetry": 0.82}, "C8": {"Vzz_1e21_V_per_m2": 2.11, "asymmetry": 0.36}, "C9": {"Vzz_1e21_V_per_m2": 4.15, "asymmetry": 0.06}, "C10": {"Vzz_1e21_V_per_m2": 3.33, "asymmetry": 0.24}, "C11": {"Vzz_1e21_V_per_m2": 3.08, "asymmetry": 0.93}, "C12": {"Vzz_1e21_V_per_m2": -3.33, "asymmetry": 0.48}, "C13": {"Vzz_1e21_V_per_m2": 3.28, "asymmetry": 0.07}, "C14": {"Vzz_1e21_V_per_m2": -1.17, "asymmetry": 0.5}, "C15": {"Vzz_1e21_V_per_m2": 3.27, "asymmetry": 0.83}, "H1": {"Vzz_1e21_V_per_m2": 2.88, "asymmetry": 0.05, "isotope": "2H", "quadrupole_coupling_size_MHz": 0.199, "highest_NQR_line_MHz": 0.152}, "H2": {"Vzz_1e21_V_per_m2": 2.85, "asymmetry": 0.04, "isotope": "2H", "quadrupole_coupling_size_MHz": 0.197, "highest_NQR_line_MHz": 0.15}, "H3": {"Vzz_1e21_V_per_m2": 2.87, "asymmetry": 0.06, "isotope": "2H", "quadrupole_coupling_size_MHz": 0.199, "highest_NQR_line_MHz": 0.152}, "H4": {"Vzz_1e21_V_per_m2": 2.88, "asymmetry": 0.08, "isotope": "2H", "quadrupole_coupling_size_MHz": 0.199, "highest_NQR_line_MHz": 0.153}, "H5": {"Vzz_1e21_V_per_m2": 2.84, "asymmetry": 0.09, "isotope": "2H", "quadrupole_coupling_size_MHz": 0.196, "highest_NQR_line_MHz": 0.151}, "H6": {"Vzz_1e21_V_per_m2": 2.72, "asymmetry": 0.03, "isotope": "2H", "quadrupole_coupling_size_MHz": 0.188, "highest_NQR_line_MHz": 0.143}, "H7": {"Vzz_1e21_V_per_m2": 2.83, "asymmetry": 0.08, "isotope": "2H", "quadrupole_coupling_size_MHz": 0.195, "highest_NQR_line_MHz": 0.151}, "H8": {"Vzz_1e21_V_per_m2": 2.94, "asymmetry": 0.17, "isotope": "2H", "quadrupole_coupling_size_MHz": 0.203, "highest_NQR_line_MHz": 0.161}, "H9": {"Vzz_1e21_V_per_m2": 2.87, "asymmetry": 0.04, "isotope": "2H", "quadrupole_coupling_size_MHz": 0.198, "highest_NQR_line_MHz": 0.151}, "H10": {"Vzz_1e21_V_per_m2": 2.75, "asymmetry": 0.09, "isotope": "2H", "quadrupole_coupling_size_MHz": 0.19, "highest_NQR_line_MHz": 0.147}, "H11": {"Vzz_1e21_V_per_m2": 0.49, "asymmetry": 0.36, "isotope": "2H", "quadrupole_coupling_size_MHz": 0.034, "highest_NQR_line_MHz": 0.029}, "H12": {"Vzz_1e21_V_per_m2": 2.84, "asymmetry": 0.05, "isotope": "2H", "quadrupole_coupling_size_MHz": 0.196, "highest_NQR_line_MHz": 0.15}, "O1": {"Vzz_1e21_V_per_m2": -20.9, "asymmetry": 0.89, "isotope": "17O", "quadrupole_coupling_size_MHz": 12.9, "highest_NQR_line_MHz": 3.48}, "O2": {"Vzz_1e21_V_per_m2": -21.1, "asymmetry": 0.81, "isotope": "17O", "quadrupole_coupling_size_MHz": 13.1, "highest_NQR_line_MHz": 3.57}, "O3": {"Vzz_1e21_V_per_m2": -13.8, "asymmetry": 0.21, "isotope": "17O", "quadrupole_coupling_size_MHz": 8.55, "highest_NQR_line_MHz": 2.54}, "O4": {"Vzz_1e21_V_per_m2": 13.5, "asymmetry": 0.28, "isotope": "17O", "quadrupole_coupling_size_MHz": 8.33, "highest_NQR_line_MHz": 2.46}, "N1": {"Vzz_1e21_V_per_m2": -7.57, "asymmetry": 0.26, "Vzz_axis": "at 58° to its shortest bond (to C)", "isotope": "14N", "quadrupole_coupling_size_MHz": 3.74, "highest_NQR_line_MHz": 3.05}, "N2": {"Vzz_1e21_V_per_m2": -1.58, "asymmetry": 0.72, "Vzz_axis": "at 61° to its shortest bond (to O)", "isotope": "14N", "quadrupole_coupling_size_MHz": 0.782, "highest_NQR_line_MHz": 0.728}, "N3": {"Vzz_1e21_V_per_m2": -6.08, "asymmetry": 0.54, "Vzz_axis": "at 89° to the line to its nearest atom, an H", "isotope": "14N", "quadrupole_coupling_size_MHz": 3.0, "highest_NQR_line_MHz": 2.66}, "N4": {"Vzz_1e21_V_per_m2": -6.73, "asymmetry": 0.13, "Vzz_axis": "towards a neighbouring H", "isotope": "14N", "quadrupole_coupling_size_MHz": 3.33, "highest_NQR_line_MHz": 2.6}, "S": {"Vzz_1e21_V_per_m2": 17.3, "asymmetry": 0.75, "isotope": "33S", "quadrupole_coupling_size_MHz": 29.1, "highest_NQR_line_MHz": 15.8}}}, "structure": {"cell": {"a": 6.829, "b": 9.736, "c": 11.735, "alpha": 102.75, "beta": 98.2, "gamma": 104.11}, "sites": [["C", "2i", 0.015, 0.23, 0.2095], ["C", "2i", 0.0237, 0.2735, 0.1063], ["C", "2i", 0.1734, 0.4474, 0.6992], ["C", "2i", 0.1925, 0.9474, 0.9665], ["C", "2i", 0.197, 0.4448, 0.819], ["C", "2i", 0.2195, 0.899, 0.3697], ["C", "2i", 0.2731, 0.8872, 0.4846], ["C", "2i", 0.2843, 0.5659, 0.6662], ["C", "2i", 0.302, 0.8279, 0.2803], ["C", "2i", 0.333, 0.5633, 0.9046], ["C", "2i", 0.4226, 0.1922, 0.0258], ["C", "2i", 0.4218, 0.6883, 0.7525], ["C", "2i", 0.4349, 0.7473, 0.309], ["C", "2i", 0.4461, 0.6864, 0.8743], ["C", "2i", 0.48, 0.7402, 0.426], ["H", "2i", 0.1149, 0.3793, 0.102], ["H", "2i", 0.0686, 0.3554, 0.6301], ["H", "2i", 0.1173, 0.9645, 0.3513], ["H", "2i", 0.112, 0.3506, 0.8441], ["H", "2i", 0.215, 0.9412, 0.558], ["H", "2i", 0.2614, 0.8331, 0.1889], ["H", "2i", 0.2668, 0.5644, 0.5726], ["H", "2i", 0.3409, 0.065, 0.1402], ["H", "2i", 0.3551, 0.5659, 0.9984], ["H", "2i", 0.4178, 0.3212, 0.5463], ["H", "2i", 0.4663, 0.8033, 0.6277], ["H", "2i", 0.5029, 0.6913, 0.2419], ["O", "2i", 0.0862, 0.2508, 0.4074], ["O", "2i", 0.2364, 0.434, 0.3418], ["O", "2i", 0.4015, 0.1968, 0.9209], ["O", "2i", 0.4732, 0.1964, 0.2786], ["N", "2i", 0.0937, 0.8274, 0.9934], ["N", "2i", 0.1194, 0.3102, 0.3258], ["N", "2i", 0.32, 0.0652, 0.0519], ["N", "2i", 0.4006, 0.8092, 0.5116], ["S", "2i", 0.148, 0.9458, 0.8168]], "relaxed_in": "r²SCAN+rVV10", "starting_structure": "a measured one from the Crystallography Open Database"}, "ground_state": {"method": "r²SCAN+rVV10", "program": "dft", "energy_above_hull_meV_per_atom": 317, "magnetic_order": "none"}, "notes_on_the_results": {"notes": ["By Löwdin's projections, N1's p orbital along the axis of Vzz holds 1.57 electrons, and the two across it 1.17 each on average; N3's p orbital along the axis of Vzz holds 1.55 electrons, and the two across it 1.25 each on average; N4's p orbital along the axis of Vzz holds 1.49 electrons, and the two across it 1.20 each on average. These counts move charge from anions to cations, so they compare only between sites with like neighbours, and to about 0.03 electron. In our tests such counts followed large changes of a gradient, but not always those of about 10%.", "Where the asymmetry is near 1, Vzz's sign and axis say little.", "The remaining notes are on the crystal's structure and ground state.", "Its volume ends 5% smaller than in the measured structure from which it began. The calculation leaves out thermal and zero-point expansion."]}, "run_times": {"this_property": ["r²SCAN+rVV10 single point with electric field gradients (72 atoms, 72 k-points): 43 s on 16 vCPUs (Intel Xeon).", "r²SCAN+rVV10 single point (72 atoms, 72 k-points): 1.8 min on 16 vCPUs (Intel Xeon).", "Together these used 41 vCPU-minutes."]}}